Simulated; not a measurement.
{"fragment": "CH2CCHC(CH2)O", "formula": "C5H5O", "face": "NiSi(010)", "about": "Part of a network of reactions for the thermal atomic layer deposition of NiSi on itself. The slab was cut from the crystal at rev-vdW-DF2's lattice (a = 5.156, b = 3.364, c = 5.600 Å), and is 6.7 Å thick, with its lowest 40% of atoms held and Ni and Si outermost. In rev-vdW-DF2 its surface energy is 16% above that of the lowest face that was tried, (111), at chemical potentials midway between those of the film's equilibria with its two neighbouring solids. In rev-vdW-DF2's tests of this slab with Cl, CO and an adatom, a finer k-mesh than the energies' moved an energy of adsorption by up to 0.01 eV (0.9%), a wider cell (where the site was the same) by 0.05 eV (3.9%), and more held layers by 0.03 eV (2.3%), where the percentages are of those energies' mean size. Large adsorbates in the wide cell also shift the top atoms sideways, by up to 0.5 Å, which those tests don't cover. ", "method": "Plane-wave PAW DFT. rev-vdW-DF2 made the structures and vibrations, from starts that learned potentials proposed, and r²SCAN+rVV10, optB88-vdW and RPBE are single points on those structures. optB88-vdW is close kin to rev-vdW-DF2, so their agreement shows little, and RPBE has no dispersion, so it binds large fragments too weakly. A star marks what is adsorbed. Each fragment is alone in its cell on a clean face, where a film that grows is crowded and rough. Energies are electronic, with no zero-point energy unless they say so. The slab is Ni40Si40, with its lowest 32 atoms held, in a cell of 1.16 nm² by 22.5 Å, with a dipole correction. Its k-mesh is 2×2 shifted for structures and 3×3 shifted for energies, which are extrapolated from a Gaussian smearing of 0.2 eV. Each energy had a search for lower electronic states. rev-vdW-DF2's also tested for a magnet, and the other methods have spin only where it found one. Free molecules and solids were relaxed in rev-vdW-DF2 too, in cells and meshes of their own, and each method has one cutoff for them and the slab. Atoms count as bonded within 1.22 times the sum of their covalent radii plus 0.1 Å, and hollows of different stacking aren't told apart. Wavenumbers are with the slab held still, so by the reduced mass the stretch of a bond to one of its atoms is too low, by up to about half where that atom is much the lighter.", "search": "The learned potential PET-MAD relaxed 112 starts, which were made by docking it at random sites. It then tried 96 changes to the lowest. Another learned potential relaxed 144 more starts. DFT relaxed 5 of the proposed structures.", "known_errors": ["Against 9 binding energies of H, O and small molecules on Ru, Rh and Ir, derived from measurements, the mean absolute error was 0.33 eV (29% of the mean size) in rev-vdW-DF2, 0.49 (43%) in r²SCAN+rVV10, 0.33 (29%) in optB88-vdW and 0.29 (25%) in RPBE. In rev-vdW-DF2, all of them were too strong. RPBE's error is mostly that of NH₃ and two alkanes, which it binds too weakly or not at all. In rev-vdW-DF2, 7 differences between them of over 0.2 eV (0.61 on average) were 25% off, and 100% had the right sign. So rev-vdW-DF2 missed our pass mark (0.2 eV and 25%, with differences under 50% off and 85% right in sign). Trends between faces are barely tested. No measured case had a halogen, a precursor or a large ligand, or was on Mo or a compound.", "A random 75 early fragments were searched again, about three times as hard and from another seed. In rev-vdW-DF2 that found a state over 0.1 eV lower (3% of a mean formation energy) in 6 of them, by at most 0.8 eV. The larger ones among them had had about 50 to 65 starts on PET-MAD, where later ones have 112."], "first_starts_that_became_something_else_on_PET-MAD": {"CH2C(O)CHCH2C*": 1, "cyclo[C(O)CH2CH2CCH]*": 1, "cyclo[C(CH2)CH2C(O)CH]*": 1}, "formation_energy_eV": {"reaction": "5 CH4(g) + H2O(g) → CH2CCHC(CH2)O* + 8.5 H2(g)", "rev-vdW-DF2": 3.99, "r²SCAN+rVV10": 4.31, "optB88-vdW": 3.95, "RPBE": 6.1, "range": "2.15 eV, 47% of their mean size (0.36 eV without RPBE)", "signs": "agree"}, "in_rev-vdW-DF2": {"bonded": "C to 1 Si (×2); C to 1 Ni (×3); O to 1 Si", "bonds_to_the_slab_Å": {"C1–Si(s)": [1.92], "C4–Si(s)": [1.95], "C5–Ni(s)": [2.19], "C7–Ni(s)": [2.27], "C8–Ni(s)": [2.16], "O11–Si(s)": [1.71]}, "own_bonds_Å": {"C1–C4": 1.5, "C4–C5": 1.41, "C5–C7": 1.46, "C7–C8": 1.4, "C7–O11": 1.39}, "bader_charge_e": -2.16, "bader_charges_e": {"C1": -0.61, "C4": -0.67, "C5": -0.09, "C7": 0.44, "C8": -0.12, "O11": -1.32}, "work_function_eV": {"clean": 5.01, "with_it": 4.5}, "d_band_centre_of_the_bonded_atoms_when_clean_eV": -1.77, "largest_move_of_a_slab_atom_Å": 0.19, "poses_and_their_eV_above_it_on_the_structures_mesh": [["C to 1 Si (×2); C to 1 Ni (×3); O to 1 Si", 0.0], ["C to 1 Ni (×2); C to 1 Ni and 1 Si; C to 1 Si; O to 1 Si", 0.09], ["C to 1 Si (×2); C to 1 Ni; O to 1 Si", 0.1], ["C to 1 Si (×2); C to 1 Ni; O to 1 Si", 0.14], ["C to 1 Si (×2); C to 2 Ni and 1 Si; C to 1 Ni; O to 1 Si", 0.31]], "structure_Å": "C1 0.00 0.00 1.67; H2 -0.56 -0.34 2.55; H3 1.06 -0.27 1.74; C4 -0.23 1.45 1.34; C5 -1.39 2.05 1.86; H6 -2.00 1.47 2.56; C7 -1.66 3.49 1.84; C8 -2.87 4.08 2.23; H9 -3.64 3.45 2.68; H10 -2.87 5.14 2.49; O11 -0.57 4.29 1.53; Si(s) -0.84 -0.52 0.03; Si(s) 1.07 2.17 0.08; Ni(s) -2.28 1.32 0.00; Ni(s) -3.05 3.87 0.09; Si(s) -0.86 4.78 -0.08"}, "run_times": ["a search for a fragment's poses with the learned potential PET-MAD (91 atoms): 811 s on 16 vCPUs (AMD EPYC).", "relaxations with a learned potential, and not DFT (91 atoms): 28 s on one shared H100.", "rev-vdW-DF2 relaxation of a slab, 6 runs (80 to 91 atoms): 40 to 224 s each on 16 vCPUs (AMD EPYC, Intel Xeon).", "rev-vdW-DF2 single point on a slab, with a search for lower electronic states, 4 runs (80 to 91 atoms): 25 to 715 s each on 16 vCPUs (AMD EPYC, Intel Xeon).", "r²SCAN+rVV10 single point on a slab, with a search for lower electronic states, 2 runs (80 to 91 atoms): 129 to 243 s each on 16 vCPUs (AMD EPYC, Intel Xeon).", "optB88-vdW single point on a slab, with a search for lower electronic states, 2 runs (80 to 91 atoms): 48 to 61 s each on 16 vCPUs (AMD EPYC, Intel Xeon).", "RPBE single point on a slab, with a search for lower electronic states, 2 runs (80 to 91 atoms): 28 to 34 s each on 16 vCPUs (AMD EPYC).", "rev-vdW-DF2 force constants of an adsorbate by finite differences in the DFT code, 2 runs (91 atoms): 473 to 1,274 s each on 16 vCPUs (AMD EPYC, Intel Xeon)."]}